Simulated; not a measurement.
{"series": "Ions by the loss of H from ZrHClₙ, in the gas", "what_changes": "the number of Cl ligands, n", "about": "These values are gathered from the members' own records, and the series may have further members that aren't given here. A pair of members is compared in the methods that have both. The methods disagree on it if two put it in opposite orders, each by more than any stated margin, and it's otherwise too close to tell if one is within that margin. Signs are counted likewise. A percentage is null where the mean size is within the margin. Agreement between methods doesn't show that they're right.", "quantities": [{"quantity": "the threshold at 0 K of dissociative attachment, with the electron on what is lost, in eV", "methods_and_checks": ["A threshold is the least energy that an electron has to bring for the parts at rest, with no barrier or resonance calculated, and a negative one means that the step gives out energy. Single points in PySCF, in a triple-zeta basis with diffuse functions (quadruple zeta for CCSD(T)), on ωB97X-D3(BJ) structures, with a shared spin–orbit shift and, unless the value is vertical, zero-point energy. A member may never have been made. Each ion has the lowest form that any start reached. Other isomers weren't searched for, and may lie lower. Thresholds of attachment aren't checked against measurements."], "members": [{"member": "e⁻ + ZrH → Zr + H⁻", "note": "The doublet of ZrH lies too close to its quartet to be sure of its spin. One determinant may give only part of the spin–orbit lowering of the free Zr, so thresholds that produce it may be too high.", "ωB97M-V": 1.74, "PBE0-D3(BJ)": 2.23, "r²SCAN-D4": 2.21, "B2GP-PLYP-D3(BJ)": 1.88, "CCSD(T)": 1.63}, {"member": "e⁻ + ZrHCl → ZrCl + H⁻", "note": "The doublet of ZrCl lies too close to its quartet to be sure of its spin.", "ωB97M-V": 2.37, "PBE0-D3(BJ)": 2.37, "r²SCAN-D4": 2.29, "B2GP-PLYP-D3(BJ)": 2.57, "CCSD(T)": 2.45}, {"member": "e⁻ + ZrHCl2 → ZrCl2 + H⁻", "ωB97M-V": 2.36, "PBE0-D3(BJ)": 2.37, "r²SCAN-D4": 2.32, "B2GP-PLYP-D3(BJ)": 2.51, "CCSD(T)": 2.39}, {"member": "e⁻ + ZrHCl3 → ZrCl3 + H⁻", "ωB97M-V": 2.15, "PBE0-D3(BJ)": 2.21, "r²SCAN-D4": 2.17, "B2GP-PLYP-D3(BJ)": 2.35, "CCSD(T)": 2.21}], "agreement": {"margin": 0.05, "all methods": {"on_each_member's_sign": {"agree": 4, "disagree": 0}, "on_each_pair's_order": {"agree": 4, "disagree": 0, "too_close_to_tell": 2}}, "PBE0-D3(BJ) against ωB97M-V": {"on_each_member's_sign": {"agree": 4, "disagree": 0}, "on_each_pair's_order": {"agree": 4, "disagree": 0, "too_close_to_tell": 2}, "mean_difference": 0.14, "mean_absolute_difference_as_percent_of_the_mean_size": 6.5, "mean_absolute_difference_in_changes_between_members_as_percent_of_their_mean_size": 72.4}, "r²SCAN-D4 against ωB97M-V": {"on_each_member's_sign": {"agree": 4, "disagree": 0}, "on_each_pair's_order": {"agree": 4, "disagree": 0, "too_close_to_tell": 2}, "mean_difference": 0.0925, "mean_absolute_difference_as_percent_of_the_mean_size": 7.1, "mean_absolute_difference_in_changes_between_members_as_percent_of_their_mean_size": 81.4}, "B2GP-PLYP-D3(BJ) against ωB97M-V": {"on_each_member's_sign": {"agree": 4, "disagree": 0}, "on_each_pair's_order": {"agree": 5, "disagree": 0, "too_close_to_tell": 1}, "mean_difference": 0.172, "mean_absolute_difference_as_percent_of_the_mean_size": 8.0, "mean_absolute_difference_in_changes_between_members_as_percent_of_their_mean_size": 11.0}, "CCSD(T) against ωB97M-V": {"on_each_member's_sign": {"agree": 4, "disagree": 0}, "on_each_pair's_order": {"agree": 5, "disagree": 0, "too_close_to_tell": 1}, "mean_difference": 0.015, "mean_absolute_difference_as_percent_of_the_mean_size": 3.2, "mean_absolute_difference_in_changes_between_members_as_percent_of_their_mean_size": 28.6}}}, {"quantity": "the threshold at 0 K of dissociative ionisation, in eV", "methods_and_checks": ["A threshold is the least energy that an electron has to bring for the parts at rest, with no barrier or resonance calculated, and a negative one means that the step gives out energy. Single points in PySCF, in a triple-zeta basis with diffuse functions (quadruple zeta for CCSD(T)), on ωB97X-D3(BJ) structures, with a shared spin–orbit shift and, unless the value is vertical, zero-point energy. A member may never have been made. Each ion has the lowest form that any start reached. Other isomers weren't searched for, and may lie lower. The check that follows covers only the members that are marked as within it. On 16 measured thresholds of dissociative ionisation (of halomethanes, three hydrides and three carbonyls), ωB97M-V is off by a mean of 0.25 eV (2.1%), which passes the limit of 3% that was set beforehand, as do its trends."], "members": [{"member": "e⁻ + ZrH → Zr⁺ + H + 2 e⁻", "note": "The doublet of ZrH lies too close to its quartet to be sure of its spin. One determinant may give only part of the spin–orbit lowering of the free Zr⁺, so thresholds that produce it may be too high.", "ωB97M-V": 9.06, "PBE0-D3(BJ)": 9.13, "r²SCAN-D4": 9.25, "B2GP-PLYP-D3(BJ)": 8.9, "CCSD(T)": 8.98}, {"member": "e⁻ + ZrHCl → ZrCl⁺ + H + 2 e⁻", "ωB97M-V": 9.65, "PBE0-D3(BJ)": 9.58, "r²SCAN-D4": 9.63, "B2GP-PLYP-D3(BJ)": 9.54, "CCSD(T)": 9.65}, {"member": "e⁻ + ZrHCl2 → ZrCl2⁺ + H + 2 e⁻", "ωB97M-V": 10.32, "PBE0-D3(BJ)": 10.18, "r²SCAN-D4": 10.2, "B2GP-PLYP-D3(BJ)": 10.25, "CCSD(T)": 10.37}, {"member": "e⁻ + ZrHCl3 → ZrCl3⁺ + H + 2 e⁻", "ωB97M-V": 10.8, "PBE0-D3(BJ)": 10.61, "r²SCAN-D4": 10.62, "B2GP-PLYP-D3(BJ)": 10.68, "CCSD(T)": 10.81}], "agreement": {"margin": 0.05, "all methods": {"on_each_member's_sign": {"agree": 4, "disagree": 0}, "on_each_pair's_order": {"agree": 6, "disagree": 0}}, "PBE0-D3(BJ) against ωB97M-V": {"on_each_member's_sign": {"agree": 4, "disagree": 0}, "on_each_pair's_order": {"agree": 6, "disagree": 0}, "mean_difference": -0.0825, "mean_absolute_difference_as_percent_of_the_mean_size": 1.2, "mean_absolute_difference_in_changes_between_members_as_percent_of_their_mean_size": 14.4}, "r²SCAN-D4 against ωB97M-V": {"on_each_member's_sign": {"agree": 4, "disagree": 0}, "on_each_pair's_order": {"agree": 6, "disagree": 0}, "mean_difference": -0.0325, "mean_absolute_difference_as_percent_of_the_mean_size": 1.3, "mean_absolute_difference_in_changes_between_members_as_percent_of_their_mean_size": 20.5}, "B2GP-PLYP-D3(BJ) against ωB97M-V": {"on_each_member's_sign": {"agree": 4, "disagree": 0}, "on_each_pair's_order": {"agree": 6, "disagree": 0}, "mean_difference": -0.115, "mean_absolute_difference_as_percent_of_the_mean_size": 1.2, "mean_absolute_difference_in_changes_between_members_as_percent_of_their_mean_size": 4.8}, "CCSD(T) against ωB97M-V": {"on_each_member's_sign": {"agree": 4, "disagree": 0}, "on_each_pair's_order": {"agree": 6, "disagree": 0}, "mean_difference": -0.005, "mean_absolute_difference_as_percent_of_the_mean_size": 0.4, "mean_absolute_difference_in_changes_between_members_as_percent_of_their_mean_size": 6.8}}}, {"quantity": "the threshold at 0 K of dissociative attachment, with the electron on what remains, in eV", "methods_and_checks": ["A threshold is the least energy that an electron has to bring for the parts at rest, with no barrier or resonance calculated, and a negative one means that the step gives out energy. Single points in PySCF, in a triple-zeta basis with diffuse functions (quadruple zeta for CCSD(T)), on ωB97X-D3(BJ) structures, with a shared spin–orbit shift and, unless the value is vertical, zero-point energy. A member may never have been made. Each ion has the lowest form that any start reached. Other isomers weren't searched for, and may lie lower. Thresholds of attachment aren't checked against measurements."], "members": [{"member": "e⁻ + ZrH → Zr⁻ + H", "note": "The doublet of ZrH lies too close to its quartet to be sure of its spin. One determinant may give only part of the spin–orbit lowering of the free Zr⁻, so thresholds that produce it may be too high.", "ωB97M-V": 2.21, "PBE0-D3(BJ)": 2.21, "r²SCAN-D4": 2.22, "B2GP-PLYP-D3(BJ)": 2.19, "CCSD(T)": 2.04}, {"member": "e⁻ + ZrHCl → ZrCl⁻ + H", "note": "In the reference determinant of B2GP-PLYP-D3(BJ), ZrCl⁻ is a mixture of spins (⟨S²⟩ is 2.22, against 2.00 for a pure triplet), which makes B2GP-PLYP-D3(BJ) less sure.", "ωB97M-V": 2.0, "PBE0-D3(BJ)": 2.01, "r²SCAN-D4": 2.07, "B2GP-PLYP-D3(BJ)": 2.0, "CCSD(T)": 1.88}, {"member": "e⁻ + ZrHCl2 → ZrCl2⁻ + H", "ωB97M-V": 1.56, "PBE0-D3(BJ)": 1.69, "r²SCAN-D4": 1.67, "B2GP-PLYP-D3(BJ)": 1.55, "CCSD(T)": 1.53}, {"member": "e⁻ + ZrHCl3 → ZrCl3⁻ + H", "note": "The methods disagree on the spin of ZrCl3⁻: the triplet is lower in PBE0-D3(BJ), by up to 0.02 eV. The relaxed ZrCl3⁻ is taken as the singlet in every method. In the reference determinant of B2GP-PLYP-D3(BJ), ZrCl3⁻ is a mixture of spins (⟨S²⟩ is 0.62, against 0.00 for a pure singlet), which makes B2GP-PLYP-D3(BJ) less sure.", "ωB97M-V": 1.49, "PBE0-D3(BJ)": 1.51, "r²SCAN-D4": 1.57, "B2GP-PLYP-D3(BJ)": 1.56, "CCSD(T)": 1.48}], "agreement": {"margin": 0.05, "all methods": {"on_each_member's_sign": {"agree": 4, "disagree": 0}, "on_each_pair's_order": {"agree": 5, "disagree": 0, "too_close_to_tell": 1}}, "PBE0-D3(BJ) against ωB97M-V": {"on_each_member's_sign": {"agree": 4, "disagree": 0}, "on_each_pair's_order": {"agree": 6, "disagree": 0}, "mean_difference": 0.04, "mean_absolute_difference_as_percent_of_the_mean_size": 2.2, "mean_absolute_difference_in_changes_between_members_as_percent_of_their_mean_size": 15.4}, "r²SCAN-D4 against ωB97M-V": {"on_each_member's_sign": {"agree": 4, "disagree": 0}, "on_each_pair's_order": {"agree": 6, "disagree": 0}, "mean_difference": 0.0675, "mean_absolute_difference_as_percent_of_the_mean_size": 3.7, "mean_absolute_difference_in_changes_between_members_as_percent_of_their_mean_size": 11.9}, "B2GP-PLYP-D3(BJ) against ωB97M-V": {"on_each_member's_sign": {"agree": 4, "disagree": 0}, "on_each_pair's_order": {"agree": 5, "disagree": 0, "too_close_to_tell": 1}, "mean_difference": 0.01, "mean_absolute_difference_as_percent_of_the_mean_size": 1.4, "mean_absolute_difference_in_changes_between_members_as_percent_of_their_mean_size": 10.8}, "CCSD(T) against ωB97M-V": {"on_each_member's_sign": {"agree": 4, "disagree": 0}, "on_each_pair's_order": {"agree": 5, "disagree": 0, "too_close_to_tell": 1}, "mean_difference": -0.0825, "mean_absolute_difference_as_percent_of_the_mean_size": 4.5, "mean_absolute_difference_in_changes_between_members_as_percent_of_their_mean_size": 21.9}}}]}